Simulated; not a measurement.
{"formula": "LiTl4Np3Te8", "space_group": "R-3m", "property": "band gap", "method": {"name": "HSE06, without phonons or spin–orbit coupling", "program": "dft", "known_error": "In our tests HSE06 left no gap in two magnets that are measured to have one of about 1 eV or more."}, "notes": ["The calculation keeps the crystal's symmetry, so it could miss a gap that needs orbitals or charges to order, or atoms to pair.", "The remaining notes are on the crystal's structure and ground state.", "A partly filled 5f shell has several states in r²SCAN, and a calculation can end in one that is up to 0.1 eV per atom above the lowest, with another gap and another ranking of the magnetic orders. In our tests, r²SCAN's volumes for metals with moments on uranium, plutonium or americium ran from 6% too small to 15% too large.", "The ground state's moments on neptunium are the spins alone, without the orbital moments that spin–orbit coupling brings. The real moments on neptunium, and their order, may be quite different, and in many such metals they vanish.", "r²SCAN+rVV10 can give a metal moments that are too large, or that the real one lacks, and can choose the wrong order."], "caution": "Some of these results are doubtful; see the notes after them.", "structure": {"cell": {"a": 8.852, "c": 24.1}, "sites": [["Li", "3a", 0, 0, 0], ["Tl", "3b", 0, 0, 0.5], ["Tl", "9d", 0.5, 0, 0.5], ["Np", "9e", 0.5, 0, 0], ["Te", "6c", 0, 0, 0.2595], ["Te", "18h", 0.1662, 0.8338, 0.5946]], "relaxed_in": "r²SCAN+rVV10", "starting_structure": "a calculated one from the Alexandria database"}, "values": {"band_gap_eV": 0.0}, "ground_state": {"method": "r²SCAN+rVV10", "program": "dft", "energy_above_hull_meV_per_atom": 48, "band_gap_eV": 0.0, "band_gap_with_spin_orbit_eV": 0.0, "magnetic_order": "ferromagnetic"}, "notes_on_the_results": {"notes": ["Neither spin has a gap at the Fermi level in HSE06.", "HSE06's state is the lower of two that were found with the d or f orbitals filled differently, by 2 meV per atom.", "The remaining notes are on the crystal's structure and ground state.", "The ground state's Fermi level lies about 0.8 eV below a gap of about 0.5 eV, with 2 holes between them for every 16 atoms. DFT can miss strong correlation in the 5f bands of neptunium, so the real states at the Fermi level may be quite different."]}, "run_times": {"this_property": ["HSE06 single point with band energies, 2 runs (16 atoms, 3×3×3 k-mesh, bands at 5 k-points, spin-polarised): 4.3 to 4.9 min each on 32 vCPUs (AMD EPYC).", "PBEsol+U single point, 4 runs (16 atoms, 9 k-points, spin-polarised): 9 to 60 s each on 4 vCPUs (AMD EPYC), summing to 1.9 min.", "PBEsol+U search for the lowest filling of the orbitals (16 atoms, 9 k-points, spin-polarised, light settings): 22 s on 4 vCPUs (AMD EPYC).", "Together these used 5.1 vCPU-hours."]}}